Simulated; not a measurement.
{"formula": "TbNiGa4", "space_group": "Cmcm", "property": "orbital make-up of the electronic states", "method": {"name": "r²SCAN, with Löwdin's projections of the states", "program": "our DFT code", "known_error": "In our tests on 61 crystals, our DFT code and VASP agreed within 0.05 eV on a centre and 1 point on a share nine times in ten, but another choice of orbitals often changes a share by 10 to 60% of itself, and typically moves a centre by 0.1 eV, or by 0.3 for an early metal's d and 0.7 for a metal's p."}, "notes": ["Our DFT code projects the states on free atoms' orbitals, made orthogonal by Löwdin's method, and our own script averages over energy, so counts and shares are approximate.", "A shell's centre is the mean energy of the middle 80% of its filled states, over all its element's atoms, and its marks are the means around their 10% and 90% points. Its count includes its share of the bonds, so a formally empty shell has one too.", "Energies are from the Fermi level, and states are counted down to −12 eV, or −17 for Tb 5d, Ga 4s and Ga 4p. A shell may have gaps between its marks, so its centre is a mean and needn't be a level. Weight in a distant band can pull a mark far out, and the centre too.", "Densities of states are of both spins, and are converged to about 5%, except beside narrow peaks and in dips. Those at the Fermi level are averaged over about 0.1 eV, so beside a steep edge they take in its tail.", "The rest of the states lies in shells that aren't named, such as most elements' outer s, or in no orbital, as between the atoms. Most metals' empty p shells aren't projected on, so their neighbours' counts and shares take in part of that weight.", "The d shell of Tb is wide enough to take in part of the neighbours' states, so its weight in the filled states and at the Fermi level can be too high.", "The remaining notes are on the crystal's structure and ground state.", "Tb is calculated as trivalent, with its 4f electrons held in the core, so their moment and levels are left out. Its PAW file is pslibrary's, regenerated with an added f projector that was set by agreement with VASP."], "values": {"filled_shells": {"Tb 5d": {"electrons_per_atom": 2.3, "centre_eV": -2.94, "lower_mark_eV": -7.3, "upper_mark_eV": -0.6}, "Ni 3d": {"electrons_per_atom": 8.9, "centre_eV": -2.42, "lower_mark_eV": -3.7, "upper_mark_eV": -1.3}, "Ga 4s": {"electrons_per_atom": 1.1, "centre_eV": -6.65, "lower_mark_eV": -10.1, "upper_mark_eV": -2.5}, "Ga 4p": {"electrons_per_atom": 2.1, "centre_eV": -3.76, "lower_mark_eV": -8.5, "upper_mark_eV": -0.9}}, "states_at_the_fermi_level_per_eV_per_atom": 0.3, "mean_states_per_eV_per_atom_in_ranges_from_the_fermi_level": {"−1.5 to 0 eV": 0.4, "−0.3 to 0 eV": 0.32, "0 to 0.3 eV": 0.25, "0 to 1.5 eV": 0.34}, "shares_at_the_fermi_level_percent": {"Ga 4p": 45, "Tb 5d": 24, "Ni 3d": 17, "Ga 4s": 11, "the rest": 4}, "states_at_the_fermi_level_per_eV_per_atom_of_its_element": {"Tb 5d": 0.42, "Ni 3d": 0.31, "Ga 4s": 0.048, "Ga 4p": 0.2}}, "structure": {"cell": {"a": 4.066, "b": 15.205, "c": 6.522}, "sites": [["Tb", "4c", 0, 0.3819, 0.25], ["Ni", "4c", 0, 0.7241, 0.25], ["Ga", "4a", 0, 0, 0], ["Ga", "4c", 0, 0.572, 0.25], ["Ga", "8f", 0, 0.1866, 0.0522]], "relaxed_in": "r²SCAN", "starting_structure": "a calculated one from the Materials Project"}, "ground_state": {"method": "r²SCAN", "program": "our DFT code", "energy_above_hull_meV_per_atom": 4, "magnetic_order_without_4f_moments": "none"}, "notes_on_the_results": {"notes": ["Within 1.5 eV of the Fermi level the density of states, per eV and atom and averaged over about 0.1 eV, is highest (0.77) at the lower end of that range. Within 1.5 eV of the Fermi level it is lowest (0.23) at +0.25 eV."]}, "run_times": {"this_property": ["Our DFT code, r²SCAN single point with density of states (12 atoms, 486 k-points, 2,890-point k-mesh for the density of states): 68 s on 16 vCPUs (AMD EPYC)."]}}